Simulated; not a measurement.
{"formula": "La2YGa4", "space_group": "Immm", "property": "a calculation that gave no result", "of": {"calculation": "magnetocrystalline anisotropy", "settings": {"functional": "r2SCAN", "self-consistent": false}}, "method": {"name": "magnetocrystalline anisotropy, for the crystal as relaxed in r²SCAN", "program": "dft"}, "caution": "The crystal's structure or ground state is in some doubt; see the notes after the results.", "structure": {"cell": {"a": 4.197, "b": 4.365, "c": 19.144}, "sites": [["La", "4i", 0, 0, 0.1851], ["Y", "2b", 0, 0.5, 0.5], ["Ga", "4i", 0, 0, 0.366], ["Ga", "4j", 0.5, 0, 0.4371]], "relaxed_in": "r²SCAN", "starting_structure": "a calculated one from the Alexandria database"}, "ground_state": {"method": "r²SCAN", "program": "dft", "energy_above_hull_meV_per_atom": 53, "magnetic_order": "ferromagnetic", "kind_of_order_is_decided_in_this_method": false}, "notes_on_the_results": {"notes": ["The anisotropy is not settled, since the spins' response to spin–orbit coupling could not be solved.", "The remaining notes are on the crystal's structure and ground state.", "The magnetic order is undecided, since a rougher run with opposed spins, which are slight within the atomic spheres, ended near or below parallel spins and wasn't followed up. DFT often gives a metal weak moments that the real one lacks, so this one's may not be real."]}, "run_times": {"this_calculation": ["r²SCAN single point with force-theorem magnetic anisotropy, stopped by an error, 2 runs (7 atoms, 243 k-points, spin-polarised): 38 to 84 s each on 16 vCPUs (AMD EPYC)."]}}